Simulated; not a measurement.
{"formula": "Pd2Pt6Cu", "space_group": "P-6m2", "property": "orbital make-up of the electronic states", "method": {"name": "r²SCAN, with Löwdin's projections of the states", "program": "our DFT code", "known_error": "In our tests on 61 crystals, our DFT code and VASP agreed within 0.05 eV on a centre and 1 point on a share nine times in ten, but another choice of orbitals often changes a share by 10 to 60% of itself, and typically moves a centre by 0.1 eV, or by 0.3 for an early metal's d and 0.7 for a metal's p."}, "notes": ["Our DFT code projects the states on free atoms' orbitals, made orthogonal by Löwdin's method, and our own script averages over energy, so counts and shares are approximate.", "A shell's centre is the mean energy of the middle 80% of its filled states, over all its element's atoms, and its marks are the means around their 10% and 90% points. Its count includes its share of the bonds, so a formally empty shell has one too.", "Energies are from the Fermi level, and states are counted down to −12 eV. A shell may have gaps between its marks, so its centre is a mean and needn't be a level. Weight in a distant band can pull a mark far out, and the centre too.", "Densities of states are of both spins, and are converged to about 5%, except beside narrow peaks and in dips. Those at the Fermi level are averaged over about 0.1 eV, so beside a steep edge they take in its tail.", "The rest of the states lies in shells that aren't named, such as most elements' outer s, or in no orbital, as between the atoms. Most metals' empty p shells aren't projected on, so their neighbours' counts and shares take in part of that weight.", "These states are calculated without spin–orbit coupling, which would split Pt 5d."], "structure": {"cell": {"a": 2.718, "c": 21.14}, "sites": [["Pd", "2g", 0, 0, 0.3272], ["Pt", "2g", 0, 0, 0.1007], ["Pt", "2h", "1/3", "2/3", 0.2156], ["Pt", "2h", "1/3", "2/3", 0.4381], ["Cu", "1c", "1/3", "2/3", 0]], "relaxed_in": "r²SCAN", "starting_structure": "a calculated one from the Alexandria database"}, "values": {"filled_shells": {"Pd 4d": {"electrons_per_atom": 9.3, "centre_eV": -2.62, "lower_mark_eV": -5.0, "upper_mark_eV": -0.5}, "Pt 5d": {"electrons_per_atom": 8.9, "centre_eV": -3.28, "lower_mark_eV": -5.9, "upper_mark_eV": -0.6}, "Cu 3d": {"electrons_per_atom": 9.8, "centre_eV": -2.19, "lower_mark_eV": -3.9, "upper_mark_eV": -0.8}}, "states_at_the_fermi_level_per_eV_per_atom": 1.12, "mean_states_per_eV_per_atom_in_ranges_from_the_fermi_level": {"−1.5 to 0 eV": 1.54, "−0.3 to 0 eV": 1.56, "0 to 0.3 eV": 0.95, "0 to 1.5 eV": 0.5}, "shares_at_the_fermi_level_percent": {"Pt 5d": 60, "Pd 4d": 30, "Cu 3d": 3, "the rest": 8}, "states_at_the_fermi_level_per_eV_per_atom_of_its_element": {"Pd 4d": 1.49, "Pt 5d": 1.01, "Cu 3d": 0.26}}, "ground_state": {"method": "r²SCAN", "program": "our DFT code", "energy_above_hull_meV_per_atom": 68, "magnetic_order": "none"}, "notes_on_the_results": {"notes": ["Within 1.5 eV of the Fermi level the density of states, per eV and atom and averaged over about 0.1 eV, is highest (1.88) at −0.25 eV. Within 1.5 eV of the Fermi level it is lowest (0.26) at +1.10 eV.", "The remaining notes are on the crystal's structure and ground state.", "Another structure of this formula, one from Alexandria in space group P4_2/mnm, lies 49 meV per atom below the crystal."]}, "run_times": {"this_property": ["Our DFT code, r²SCAN single point with density of states (9 atoms, 675 k-points, 3,136-point k-mesh for the density of states): 51 s on 16 vCPUs (Intel Xeon)."]}}